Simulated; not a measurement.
{"formula": "CaCe3P4", "space_group": "Cmmm", "property": "relaxed structure and formation energy", "method": {"name": "r²SCAN", "program": "dft", "known_error": "On compounds other than oxides and halides in our tests, it missed measured formation enthalpies by 0.06 eV per atom and volumes by 1.6% on average. Its competing phases and elements may have used any of our builds. Put on one zero, their energies agreed within 0.13 meV per atom in nine of ten, but about one magnetic run in fifty ended in another state."}, "notes": ["A learned potential took the relaxation's first steps, and DFT finished it. No distortion of lower symmetry was looked for, except any that an order of spins or orbitals brings, so the crystal may be unstable against one.", "The hull is built from a list of measured and predicted phases of these elements, in the same method. Most of those were relaxed by a learned potential and then loosely by DFT, which in a few left the potential's cell as it was.", "The states at the Fermi level are averaged over about 0.1 eV.", "A label such as Ce1 counts that element's sites, in the structure's order.", "The formation energy is relative to fcc Ca, fcc Ce and black P (measured enthalpies usually start from red P or else from white P, which lies higher).", "Our list of phases has no other structure of this formula, so none was compared.", "r²SCAN leaves the 4f electron of trivalent Ce at the Fermi level, which can make an insulator a metal. A partly filled 4f shell has several states in r²SCAN, and a calculation can end in one that is up to 0.1 eV per atom above the lowest.", "r²SCAN can give a metal moments that are too large, or that the real one lacks, and can choose the wrong order.", "The moment on Ce is the spin alone, without the orbital moment, which opposes the spin and is usually larger."], "caution": "Some of these results are doubtful; see the notes after them.", "values": {"formation_energy_eV_per_atom": -1.647, "energy_above_hull_meV_per_atom": 5, "cohesive_energy_eV_per_atom": 5.09, "band_gap_eV": 0.0, "states_at_fermi_level_per_eV_per_atom": 1.5, "unenhanced_sommerfeld_coefficient_mJ_per_K2_per_mol_of_atoms": 3.53, "density_g_per_cm3": 4.76, "volume_Å3_per_atom": 25.48, "magnetic_order": "ferromagnetic", "kind_of_order_is_decided_in_this_method": false, "net_moment_μB_per_formula_unit": 1.98, "dimensions_of_bonding": 3, "is_polar": false, "nearest_neighbours_Å": {"Ce–P": 2.89, "Ca–P": 2.97}, "neighbours": {"Ca": "6 P (2 at 2.97 and 4 at 3.00 Å) [CaP₆ octahedron]", "Ce1": "6 P (4 at 2.89 and 2 at 2.90 Å) [CeP₆ octahedron]", "Ce2": "6 P (2 at 2.94 and 4 at 2.95 Å) [CeP₆ octahedron]", "P1": "4 Ce (2 at 2.89 and 2 at 2.94 Å) and 2 Ca at 3.00 Å", "P2": "5 Ce (1 at 2.90 and 4 at 2.95 Å) and 1 Ca at 2.97 Å"}, "lowest_mixture_of_other_formulas": [{"formula": "CaCe5P6", "space_group": "C2/m", "share_of_atoms": 0.9, "formation_energy_eV_per_atom": -1.693, "structure_is_from": "Alexandria"}, {"formula": "CaP", "space_group": "P-62m", "share_of_atoms": 0.1, "formation_energy_eV_per_atom": -1.283, "structure_is_from": "the Materials Project"}], "energy_above_that_mixture_meV_per_atom": 5}, "structure": {"cell": {"a": 8.321, "b": 11.75, "c": 4.171}, "sites": [["Ca", "2a", 0, 0, 0], ["Ce", "2b", 0.5, 0, 0], ["Ce", "4f", 0.25, 0.25, 0.5], ["P", "4h", 0.2587, 0, 0.5], ["P", "4i", 0, 0.2532, 0]], "relaxed_in": "r²SCAN", "before_relaxation": {"source": "a calculated one from the Alexandria database", "space_group": "Cmmm", "cell": {"a": 8.203, "b": 11.608, "c": 4.115}, "sites": [["Ca", "2a", 0, 0, 0], ["Ce", "2b", 0.5, 0, 0], ["Ce", "4f", 0.25, 0.25, 0.5], ["P", "4h", 0.2586, 0, 0.5], ["P", "4i", 0, 0.2533, 0]]}}, "notes_on_the_results": {"notes": ["Through its 6 P, Ca shares edges with 2 Ca and 10 Ce, and corners with 6 Ce. Through its 6 P, Ce1 shares edges with 2 Ca and 10 Ce, and corners with 6 Ca. Through its 6 P, Ce2 shares edges with 4 Ca and 8 Ce, and corners with 6 Ce (Ce–P–Ce 177 to 179°).", "The relaxed crystal is itself among the listed phases, one from Alexandria.", "The magnetic order is undecided, since the lowest states are too close to rank with confidence."]}, "run_times": {"relaxation_and_ground_state": ["The learned potential PET-MAD, first guess at the structure, which DFT may not use (8 atoms): 9 s on 4 vCPUs (AMD EPYC).", "r²SCAN single point, 2 runs (8 atoms): 8 s (144 k-points, light settings) and 17 s (54 k-points, spin-polarised) on 4 vCPUs (Intel Xeon).", "r²SCAN single point, 7 runs (spin-polarised): from 12 s (8 atoms, 432 k-points) to 56 s (16 atoms, 6×6×6 k-mesh) on 16 vCPUs, summing to 2.9 min.", "r²SCAN relaxation (8 atoms, 224 k-points, spin-polarised, 5 steps): 18 s on 16 vCPUs (Intel Xeon).", "r²SCAN single point, 3 runs (8 atoms, 144 k-points, spin-polarised, light settings): 73 to 86 s each on 4 vCPUs (Intel Xeon), summing to 4.0 min.", "r²SCAN single point, 3 runs (spin-polarised): from 28 s (16 atoms, 72 k-points, light settings) to 4.7 min (8 atoms, 432 k-points) on 16 vCPUs, summing to 7.0 min.", "r²SCAN single point with band energies, 2 runs (8 atoms, 432 k-points, spin-polarised): 64 s (bands at 185 k-points) and 3.6 min (bands at 8 k-points) on 16 vCPUs (Intel Xeon).", "Together these used 4.3 vCPU-hours."]}}